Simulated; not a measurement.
{"formula": "BaCaLa2", "space_group": "P4mm", "property": "altermagnetism and spin splitting", "method": {"name": "r²SCAN", "program": "dft", "known_error": "Its classing of a given order agreed with a second analysis for all 137 antiferromagnets in our tests, so it is as sure as the calculated order and structure."}, "notes": ["In the calculated order, spins are parallel out to 8.76 Å, and opposed in all of the La1–La2 pairs at 9.70 Å and in none at 10.27 Å. An element's sites are numbered as they come in the structure. The real crystal's pattern can be another.", "The remaining notes are on the crystal's structure and ground state.", "r²SCAN can give a metal moments that are too large, or that the real one lacks, and can choose the wrong order."], "caution": "The crystal's structure or ground state is in some doubt; see the notes after the results.", "structure": {"cell": {"a": 3.918, "c": 11.7}, "sites": [["Ba", "1a", 0, 0, 0], ["Ca", "1b", 0.5, 0.5, 0.2863], ["La", "1a", 0, 0, 0.5254], ["La", "1b", 0.5, 0.5, 0.7306]], "relaxed_in": "r²SCAN", "starting_structure": "a calculated one from the Alexandria database"}, "values": {"is_altermagnet": false, "largest_spin_moment_within_a_sphere_μB": 0.18}, "ground_state": {"method": "r²SCAN", "program": "dft", "energy_above_hull_meV_per_atom": 59, "magnetic_order": "antiferromagnetic", "kind_of_order_is_decided_in_this_method": false}, "notes_on_the_results": {"notes": ["It isn't an altermagnet, since a translation takes one spin's atoms to the other's, which makes the two spins' bands the same at every k-point. None of the orders that were searched is one.", "The remaining notes are on the crystal's structure and ground state.", "The magnetic order is undecided, since the lowest states are too close to rank with confidence."]}}